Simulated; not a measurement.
{"formula": "CuNi2Te4", "space_group": "Fd-3m", "property": "band gap", "method": {"name": "HSE06, without phonons or spin–orbit coupling", "program": "dft", "known_error": "In our tests HSE06 closed several narrow gaps, of up to 0.3 eV, and an optical one of 0.75 eV. A zero can also be false where the real crystal has a lower symmetry."}, "notes": ["The calculation keeps the crystal's symmetry, so it could miss a gap that needs orbitals or charges to order, or atoms to pair."], "structure": {"origin_choice": 2, "cell": {"a": 10.805}, "sites": [["Cu", "8a", 0.125, 0.125, 0.125], ["Ni", "16d", 0.5, 0.5, 0.5], ["Te", "32e", 0.2609, 0.2609, 0.2609]], "relaxed_in": "r²SCAN", "starting_structure": "a calculated one from the Alexandria database"}, "values": {"band_gap_eV": 0.0, "band_gap_with_spin_orbit_eV": null}, "ground_state": {"method": "r²SCAN", "program": "dft", "energy_above_hull_meV_per_atom": 7, "band_gap_eV": 0.0, "band_gap_with_spin_orbit_eV": 0.0, "magnetic_order": "none"}, "notes_on_the_results": {"notes": ["HSE06 with spin–orbit coupling wasn't run, since so plain a metal would have no gap with it either."]}, "run_times": {"this_property": ["HSE06 single point with band energies (14 atoms, 4×4×4 k-mesh, bands at 1 k-point): 53 s on 16 vCPUs (Intel Xeon).", "HSE06 single point (14 atoms, 4×4×4 k-mesh): 44 s on 16 vCPUs (Intel Xeon).", "Together these used 26 vCPU-minutes."]}}